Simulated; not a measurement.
{"formula": "Fe3Ni12Si", "space_group": "P4/mmm", "property": "magnetocrystalline anisotropy and orbital moments", "method": {"name": "r²SCAN with spin–orbit coupling, in the projected form, by second variation, summed by tetrahedra", "program": "dft", "known_error": "On 20 ferromagnetic metals in our tests, given their measured structures and orders, it had the measured easy direction for 16 and the anisotropy constant within a factor of two for 10, but another order can reverse its sign. r²SCAN has no unique form for spins that can tilt. On 60 random magnets with small cells, in the DFT code but with smearing, older PAW data and coarser k-meshes, the spin–orbit part in its multicollinear form, which we trust less, differed from the projected form's by a median of 21%, and had the other sign for 6. In the projected form, second variation came within 10% of self-consistent runs for 56 of the 58 of those that had both."}, "notes": ["These values belong to the calculated collinear order, which may well not be the real one, and another order would have others.", "The anisotropy is for 0 K, and includes the dipolar energy. We haven't tested the orbital moments against measurements.", "An element's sites are numbered as they come in the structure.", "The remaining notes are on the crystal's structure and ground state.", "r²SCAN puts the magnetic metals Cr, Fe and Co too low in energy beside many of their compounds, so one that has been made can seem unstable, most of all where that element is among its competing phases.", "r²SCAN can give a metal moments that are too large, or that the real one lacks, and can choose the wrong order."], "caution": "The crystal's structure or ground state is in some doubt; see the notes after the results.", "structure": {"cell": {"a": 3.505, "c": 13.997}, "sites": [["Fe", "1a", 0, 0, 0], ["Fe", "2g", 0, 0, 0.2513], ["Ni", "1c", 0.5, 0.5, 0], ["Ni", "1d", 0.5, 0.5, 0.5], ["Ni", "2h", 0.5, 0.5, 0.252], ["Ni", "4i", 0, 0.5, 0.1259], ["Ni", "4i", 0, 0.5, 0.3776], ["Si", "1b", 0, 0, 0.5]], "relaxed_in": "r²SCAN", "starting_structure": "a calculated one from the Alexandria database"}, "values": {"anisotropy_constant_MJ_per_m3": -0.063, "anisotropy_energy_meV_per_magnetic_atom": -0.0048, "easy_plane_at_right_angles_to": "c", "direction_is_clear_of_the_k_point_error": true, "field_that_turns_it_out_of_the_plane_T": 0.14, "spin_magnetisation_T": 1.15, "orbital_moments_μB": {"spins along c": {"Fe1": 0.052, "Fe2": 0.052, "Ni1": 0.044, "Ni2": 0.012, "Ni3": 0.044, "Ni4": 0.044, "Ni5": 0.031, "Si": -0.002}, "spins along a": {"Fe1": 0.052, "Fe2": 0.05, "Ni1": 0.043, "Ni2": 0.021, "Ni3": 0.043, "Ni4": 0.045, "Ni5": 0.028, "Si": -0.002}}}, "ground_state": {"method": "r²SCAN", "program": "dft", "energy_above_hull_meV_per_atom": 11, "magnetic_order": "ferromagnetic", "kind_of_order_is_decided_in_this_method": false}, "notes_on_the_results": {"notes": ["Spin–orbit coupling is added to the collinear state by second variation. In r²SCAN the spin moments within atomic spheres are Fe1 3.20, Fe2 3.22, Ni1 0.81, Ni2 0.41, Ni3 0.79, Ni4 0.82, Ni5 0.56 μB. The magnetic atoms are taken to be those of Fe1, Fe2, Ni1, Ni3, Ni4 and Ni5.", "The spins lie in the plane at right angles to c. Along c they cost 0.0048 meV per magnetic atom more, so K = −0.063 MJ/m³, to within about 0.025 from the k-points and how they are summed.", "In meV per magnetic atom, the energy along a less that along c is made of +0.0035 from spin–orbit coupling in second variation with smearing, −0.0013 from removing the smearing and −0.0070 from the dipolar fields between the atoms (without a sample's shape). Half the change in each element's spin–orbit energy is Fe +0.0061, Ni −0.0027, Si +0.0000. That splits what two elements cause together equally between them, and would add up to the first part if second order were exact.", "Orbital moments are means over a site's atoms, projected on orthogonalised (Löwdin) atomic orbitals, in second variation, and positive where parallel to the atom's spin.", "As a magnet it has no easy axis, and so no magnetic hardness.", "The dipolar part is summed over the spin density of the run without spin–orbit coupling. It leaves out each atom's field on itself, taking an atom to be all the points that lie nearest to it.", "In its projected form, r²SCAN sees the spin density only along the direction that is being tested, so a tilt of the spins away from that direction has no exchange field.", "The finest k-mesh has 2,904 points. The directions' energies are summed on it by tetrahedra, which have no smearing but converge more slowly with the k-mesh. The density, the spin and orbital moments and the elements' shares have a Gaussian smearing of 0.1 eV. The PAW data and the cutoff, of 561 eV, are the defaults of the DFT code.", "The remaining notes are on the crystal's structure and ground state.", "The magnetic order is undecided, since the lowest states are too close to rank with confidence."]}, "run_times": {"this_property": ["r²SCAN single point (16 atoms, 363 k-points, spin-polarised): 49 s on 8 vCPUs (Intel Xeon).", "NumPy and SciPy, dipolar sum over the spin density: 9 s on 8 vCPUs (Intel Xeon).", "r²SCAN single point with force-theorem magnetic anisotropy, continued from the converged state (16 atoms, 363 k-points, 2,904-point k-mesh for the non-self-consistent bands, spin-polarised): 12 min on 8 vCPUs (Intel Xeon).", "Together these used 1.7 vCPU-hours."]}}